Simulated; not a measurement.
{"formula": "Rb2SrP4O12", "space_group": "I-4", "property": "effective masses", "method": {"name": "r²SCAN without spin–orbit coupling or phonons, as the bare bands' conductivity masses, averaged over each edge's carriers at 300 K", "program": "The DFT code and BoltzTraP2 26.3.1", "known_error": "We have no test on bands as narrow as its holes', whose masses depend strongly on the functional, and whose real carriers often hop as small polarons, while in our tests the electrons' masses of 12 semiconductors were 8% off HSE06's."}, "notes": ["A carrier's mass is the harmonic mean over directions.", "The distance to the next band is the least at one k-point, among the states within 0.1 eV of the edge.", "A density-of-states mass gives the effective density of states at 300 K, and can lie under the conductivity mass where a band isn't parabolic.", "Coordinates of k are in the reciprocal axes of the conventional cell.", "The remaining notes are on the crystal's structure and ground state.", "The gap in r²SCAN is typically 20 to 30% too narrow, by our tests."], "structure": {"cell": {"a": 7.609, "c": 10.291}, "sites": [["Rb", "4e", 0, 0, 0.1731], ["Sr", "2c", 0, 0.5, 0.25], ["P", "8g", 0.1583, 0.2128, 0.5302], ["O", "8g", 0.048, 0.8099, 0.5662], ["O", "8g", 0.1252, 0.6864, 0.0471], ["O", "8g", 0.1851, 0.7471, 0.3447]], "relaxed_in": "r²SCAN", "starting_structure": "a calculated one from the Materials Project"}, "values": {"electron_mass_mₑ": 0.53, "electron_masses_by_direction_mₑ": {"in the ab plane": 0.52, "along c": 0.55}, "electron_density_of_states_mass_mₑ": 0.52, "effective_density_of_conduction_states_at_300_K_per_cm3": 9.5e+18, "conduction_bottom_at": "Γ", "distance_to_the_next_conduction_band_eV": 1.9, "hole_mass_mₑ": 25, "hole_masses_by_direction_mₑ": {"in the ab plane": 44, "along c": 14}, "hole_density_of_states_mass_mₑ": 23, "effective_density_of_valence_states_at_300_K_per_cm3": 2.7e+21, "valence_top_at": "zone-boundary point k = (0.5, 0.5, 0.5)", "distance_to_the_next_valence_band_eV": 0.0}, "ground_state": {"method": "r²SCAN", "program": "dft", "energy_above_hull_meV_per_atom": 0, "magnetic_order": "none"}, "run_times": {"this_property": ["r²SCAN single point with band energies (19 atoms, 3×3×3 k-mesh, bands at 32 k-points): 32 s on 4 vCPUs (Intel Xeon).", "r²SCAN single point with band energies, 4 runs (19 atoms, 3×3×3 k-mesh): from 18 s to 65 s (both of those: bands at 320 k-points) on 16 vCPUs, summing to 2.4 min.", "BoltzTraP2, band interpolation and Boltzmann transport (19 atoms, 9 bands, 250 irreducible k-points): 6 s on 4 vCPUs (AMD EPYC).", "Together these used 41 vCPU-minutes."]}}